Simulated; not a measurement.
{"formula": "Eu2Si5N8", "space_group": "Pmn2_1", "property": "electric field gradients and quadrupole couplings", "method": {"name": "r²SCAN", "program": "dft", "known_error": "In our tests on 74 crystals, none a known magnet or with a U, 83 quadrupole couplings lay typically 10% from the measured ones, but small ones can be far off, and in four salts with nearly degenerate d orbitals Fe's Mössbauer splittings were mostly 1.6 to 3 times too large."}, "notes": ["The gradients are for atoms at rest. Vzz is the tensor's principal value of largest size. A coupling is the size of eQVzz/h, for the isotope's tabulated quadrupole moment Q (Stone, IAEA, INDC(NDS)-0833, 2021). A site's number counts its element's sites in the structure's order.", "Spin–orbit coupling is left out, which can move the gradients at and beside Eu. In our tests it moved some heavy elements' by next to nothing, and Bi's in Bi₂Se₃ by over half.", "We haven't compared a gradient at Eu with measurement, so the known error doesn't cover it.", "The gradients are those of the magnetic state, whose order, uneven filling of the orbitals or slight distortion can give a site a gradient or an asymmetry that the structure's symmetry forbids. Where it makes a site's atoms differ, the largest is given. An NQR line leaves out the hyperfine field of that order, which would split it.", "The remaining notes are on the crystal's structure and ground state.", "r²SCAN can make the volume of a compound of divalent Eu 5% too small.", "r²SCAN puts europium's filled 4f states too high, so the real gap may be much wider than r²SCAN's.", "r²SCAN can choose the wrong magnetic order, or give one to a crystal that really has none."], "caution": "The crystal's structure or ground state is in some doubt; see the notes after the results.", "values": {"sites": {"Eu1": {"Vzz_1e21_V_per_m2": 11.8, "asymmetry": 0.61, "isotope": "151Eu", "quadrupole_coupling_size_MHz": 258, "highest_NQR_line_MHz": 72.9}, "Eu2": {"Vzz_1e21_V_per_m2": 16.1, "asymmetry": 0.72, "isotope": "151Eu", "quadrupole_coupling_size_MHz": 351, "highest_NQR_line_MHz": 97.4}, "Si1": {"Vzz_1e21_V_per_m2": -3.56, "asymmetry": 0.28}, "Si2": {"Vzz_1e21_V_per_m2": -3.45, "asymmetry": 0.01}, "Si3": {"Vzz_1e21_V_per_m2": -0.39, "asymmetry": 0.15}, "Si4": {"Vzz_1e21_V_per_m2": -2.99, "asymmetry": 0.17}, "N1": {"Vzz_1e21_V_per_m2": -3.6, "asymmetry": 0.16, "Vzz_axis": "at 79° to its shortest bond (to Si)", "isotope": "14N", "quadrupole_coupling_size_MHz": 1.78, "highest_NQR_line_MHz": 1.4}, "N2": {"Vzz_1e21_V_per_m2": -3.44, "asymmetry": 0.22, "Vzz_axis": "at 79° to its shortest bond (to Si)", "isotope": "14N", "quadrupole_coupling_size_MHz": 1.7, "highest_NQR_line_MHz": 1.37}, "N3": {"Vzz_1e21_V_per_m2": 1.7, "asymmetry": 0.24, "Vzz_axis": "at 24° to its shortest bond (to Si)", "isotope": "14N", "quadrupole_coupling_size_MHz": 0.841, "highest_NQR_line_MHz": 0.682}, "N4": {"Vzz_1e21_V_per_m2": 1.5, "asymmetry": 0.21, "Vzz_axis": "at 24° to its shortest bond (to Si)", "isotope": "14N", "quadrupole_coupling_size_MHz": 0.741, "highest_NQR_line_MHz": 0.595}, "N5": {"Vzz_1e21_V_per_m2": 2.06, "asymmetry": 0.52, "Vzz_axis": "at 14° to its shortest bond (to Si)", "isotope": "14N", "quadrupole_coupling_size_MHz": 1.02, "highest_NQR_line_MHz": 0.895}, "N6": {"Vzz_1e21_V_per_m2": -3.75, "asymmetry": 0.22, "Vzz_axis": "at 86° to its shortest bond (to Si)", "isotope": "14N", "quadrupole_coupling_size_MHz": 1.85, "highest_NQR_line_MHz": 1.49}}}, "structure": {"cell": {"a": 5.696, "b": 6.81, "c": 9.323}, "sites": [["Eu", "2a", 0, 0.1123, 0], ["Eu", "2a", 0, 0.1235, 0.362], ["Si", "2a", 0, 0.5797, 0.905], ["Si", "2a", 0, 0.5978, 0.463], ["Si", "2a", 0, 0.9451, 0.6879], ["Si", "4b", 0.2482, 0.6664, 0.1826], ["N", "2a", 0, 0.4143, 0.5925], ["N", "2a", 0, 0.5749, 0.0938], ["N", "2a", 0, 0.8105, 0.8443], ["N", "2a", 0, 0.8274, 0.5257], ["N", "4b", 0.2486, 0.0867, 0.6943], ["N", "4b", 0.2496, 0.556, 0.3545]], "relaxed_in": "r²SCAN", "starting_structure": "a measured one from the Crystallography Open Database"}, "ground_state": {"method": "r²SCAN", "program": "dft", "energy_above_hull_meV_per_atom": 0, "magnetic_order": "ferromagnetic", "kind_of_order_is_decided_in_this_method": false}, "notes_on_the_results": {"notes": ["By Löwdin's projections, N1's p orbital along the axis of Vzz holds 1.66 electrons, and the two across it 1.47 each on average; N2's p orbital along the axis of Vzz holds 1.66 electrons, and the two across it 1.46 each on average; N6's p orbital along the axis of Vzz holds 1.66 electrons, and the two across it 1.46 each on average. These counts move charge from anions to cations, so they compare only between sites with like neighbours, and to about 0.03 electron. In our tests an imbalance of under 0.2 electron followed the gradient poorly.", "The remaining notes are on the crystal's structure and ground state.", "The magnetic order is undecided, since the lowest states are too close to rank with confidence."]}, "run_times": {"this_property": ["r²SCAN single point with electric field gradients (30 atoms, 120 k-points, spin-polarised): 89 s on 16 vCPUs (AMD EPYC).", "r²SCAN single point (30 atoms, 120 k-points, spin-polarised): 76 s on 16 vCPUs (AMD EPYC).", "Together these used 44 vCPU-minutes."]}}